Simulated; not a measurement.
{"formula": "Bi3InO7", "space_group": "C222_1", "property": "relaxed structure and formation energy", "method": {"name": "r²SCAN", "program": "dft", "known_error": "On oxides and halides in our tests, it missed measured formation enthalpies by 0.07 eV per atom and volumes by 1% on average. Its competing phases and elements may have used any of our builds. Put on one zero, their energies agreed within 0.13 meV per atom in nine of ten, but about one magnetic run in fifty ended in another state."}, "notes": ["The values with spin–orbit coupling rest on a further run, with no atom moved. All the others leave it out. In our tests on four compounds of Pb, formation energies lay 0.12 eV per atom below measured enthalpies on average without the coupling, and 0.03 below with it.", "The hull is built from a list of measured and predicted phases of these elements, in the same method. Most of those were relaxed by a learned potential and then loosely by DFT, which in a few left the potential's cell as it was.", "Without spin–orbit coupling, which lowers free atoms of Tl, Pb, Bi and Po, the cohesive energy is too high.", "A label such as Bi1 counts that element's sites, in the structure's order.", "The formation energy is relative to rhombohedral Bi, tetragonal In and O₂ molecules.", "The gap of an oxide of Zn, Cd, In or tetravalent Sn in r²SCAN is often half the real one."], "caution": "Some of these results are doubtful; see the notes after them.", "values": {"formation_energy_eV_per_atom": -1.238, "energy_above_hull_meV_per_atom": 87, "cohesive_energy_eV_per_atom": 3.89, "band_gap_eV": 0.22, "gap_is_direct": false, "least_direct_gap_eV": 0.32, "density_g_per_cm3": 8.91, "volume_Å3_per_atom": 14.47, "magnetic_order": "none", "formation_energy_with_spin_orbit_eV_per_atom": -1.106, "band_gap_with_spin_orbit_eV": 0.23, "least_direct_gap_with_spin_orbit_eV": 0.31, "dimensions_of_bonding": 3, "is_polar": false, "nearest_neighbours_Å": {"In–O": 2.15, "Bi–O": 2.16}, "neighbours": {"Bi1": "6 O (2 at 2.27 and 4 at 2.51 Å)", "Bi2": "7 O (6 at 2.16 to 2.37 and 1 at 2.75 Å)", "In": "6 O (4 at 2.15 and 2 at 2.19 Å) [InO₆ octahedron, angles 72 to 102°]", "O1": "4 Bi (2 at 2.29 and 2 at 2.51 Å)", "O2": "2 In at 2.15 Å (126° apart) and 2 Bi at 2.37 Å", "O3": "4 Bi (2 at 2.19 and 2 at 2.51 Å, the nearest two 111° apart)", "O4": "1 In at 2.15 Å and 2 Bi at 2.23 and 2.33 Å", "O5": "3 Bi (1 at 2.16, 1 at 2.27 and 1 at 2.75 Å) and 1 In at 2.19 Å"}, "shortest_distances_of_other_pairs_Å": {"Bi–In": 3.54, "Bi–Bi": 3.61, "In–In": 3.83}, "lowest_mixture_of_other_formulas": [{"formula": "Bi4O7", "space_group": "P-1", "share_of_atoms": 0.5, "formation_energy_eV_per_atom": -1.197, "structure_is_from": "the Materials Project"}, {"formula": "BiO2", "space_group": "C2/c", "share_of_atoms": 0.273, "formation_energy_eV_per_atom": -1.1, "structure_is_from": "the Materials Project"}, {"formula": "In2O3", "space_group": "Ia-3", "share_of_atoms": 0.227, "formation_energy_eV_per_atom": -1.851, "structure_is_from": "the Materials Project"}], "energy_above_that_mixture_meV_per_atom": 81}, "structure": {"cell": {"a": 7.806, "b": 10.663, "c": 7.648}, "sites": [["Bi", "4a", 0.0421, 0, 0], ["Bi", "8c", 0.231, 0.2653, 0.765], ["In", "4a", 0.5083, 0, 0], ["O", "4b", 0, 0.1488, 0.25], ["O", "4b", 0, 0.5913, 0.25], ["O", "4b", 0, 0.8502, 0.25], ["O", "8c", 0.1988, 0.357, 0.04], ["O", "8c", 0.2182, 0.3849, 0.4471]], "relaxed_in": "r²SCAN", "before_relaxation": {"source": "a calculated one from the Alexandria database", "space_group": "C222_1", "cell": {"a": 7.904, "b": 10.79, "c": 7.696}, "sites": [["Bi", "4a", 0.0358, 0, 0], ["Bi", "8c", 0.2307, 0.2658, 0.7618], ["In", "4a", 0.5059, 0, 0], ["O", "4b", 0, 0.147, 0.25], ["O", "4b", 0, 0.5921, 0.25], ["O", "4b", 0, 0.8529, 0.25], ["O", "8c", 0.203, 0.3613, 0.0381], ["O", "8c", 0.2196, 0.3816, 0.4563]]}}, "notes_on_the_results": {"notes": ["A learned potential took the relaxation's first steps, and DFT finished it. Its relaxation looked for no distortion of lower symmetry, except any that an order of spins or orbitals brings. A separate calculation of its harmonic phonons, in the same method, gave an imaginary mode. That may mean that the crystal would distort at 0 K. These values are for the structure as given.", "With a gap as narrow as this crystal's, r²SCAN can put the wrong valley lowest, as it does in Ge.", "Through its 6 O, Bi1 shares edges with 6 Bi and 1 In, and corners with 4 Bi (Bi–O–Bi 110 to 120°). Through its 7 O, Bi2 shares edges with 5 Bi and 2 In, and corners with 3 Bi and 2 In. Through its 6 O, In shares edges with 5 Bi, and corners with 4 Bi and 2 In (In–O–In 126°).", "The crystal lies 87 meV per atom above another structure of this formula, one from our own calculations in space group Ima2. That structure has a formation energy of −1.325 eV per atom and 15.1 Å³ per atom, and is listed with 22 atoms in its primitive cell. On its own mesh of k-points, that structure's gap is 1.5 eV in r²SCAN.", "No moments survive from a start with parallel spins.", "The band gap is indirect, from Γ to a point near k = (0.6, 0.02, 0.42). The least direct gap lies at a point near k = (0.58, 0.11, 0.44). Here k is in the reciprocal axes of the conventional cell.", "Spin–orbit coupling changes the gap by at most a third, and on average narrows the direct gaps by under a third of the least one, so the bands are taken not to be inverted by it."]}, "run_times": {"relaxation_and_ground_state": ["The learned potential PET-MAD, first guess at the structure, which DFT may not use (22 atoms): 13 s on 4 vCPUs (AMD EPYC).", "r²SCAN single point, 5 runs (22 atoms): from 16 s (48 k-points, light settings) to 61 s (48 k-points, spin-polarised, light settings) on 4 vCPUs, summing to 3.0 min.", "r²SCAN relaxation (22 atoms, 60 k-points, 8 steps): 20 s on 16 vCPUs (AMD EPYC).", "r²SCAN single point with band energies, 4 runs (22 atoms, 72 k-points): from 10 s (bands at 38 k-points) to 16 s (bands at 64 k-points) on 16 vCPUs (AMD EPYC), summing to 51 s.", "r²SCAN+SOC single point with band energies, 2 runs (22 atoms, 48 k-points): 25 s (bands at 14 k-points) and 31 s (with a search for the band edges over many further k-points) on 16 vCPUs (AMD EPYC).", "Together these used 47 vCPU-minutes."]}}